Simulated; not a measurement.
{"formula": "Rb2AlBS4", "space_group": "Fddd", "property": "Bader charges", "method": {"name": "r²SCAN+rVV10, with Bader's analysis of the density", "program": "our DFT code", "known_error": "In our tests on over 100 crystals, our DFT code's and VASP's mean charges of an element differed by 0.01 e in the median, and by about 0.3 e at most, in perchlorates, where our DFT code's match a calculation with all the electrons."}, "notes": ["A Bader charge is not an oxidation state: in a salt it's usually smaller, and in an alloy it also counts how the atoms share the space.", "Our own script averages the atoms' charges, and gives any maximum of the density on a bond between two like atoms of a non-metal or metalloid to those atoms.", "The remaining notes are on the crystal's structure and ground state.", "The gap in r²SCAN+rVV10 is typically 20 to 30% too narrow, by our tests."], "values": {"mean_charges_e": {"Rb": 0.84, "Al": 2.35, "B": 1.52, "S": -1.39}, "mean_basin_volumes_Å3": {"Rb": 29.1, "Al": 4.9, "B": 4.2, "S": 34.5}}, "structure": {"origin_choice": 2, "cell": {"a": 5.433, "b": 12.947, "c": 23.336}, "sites": [["Rb", "16g", 0.125, 0.125, 0.3022], ["Al", "8a", 0.125, 0.125, 0.125], ["B", "8b", 0.125, 0.125, 0.625], ["S", "32h", 0.0895, 0.2886, 0.8267]], "relaxed_in": "r²SCAN+rVV10", "starting_structure": "a calculated one from the Alexandria database"}, "ground_state": {"method": "r²SCAN+rVV10", "program": "our DFT code", "energy_above_hull_meV_per_atom": 77, "magnetic_order": "none"}, "run_times": {"this_property": ["Our DFT code, r²SCAN+rVV10 single point with Bader charges (16 atoms, 160 k-points): 8 s on 16 vCPUs (AMD EPYC)."]}}